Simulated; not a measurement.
{"formula": "Y3Bi2Se", "space_group": "Immm", "property": "electric field gradients and quadrupole couplings", "method": {"name": "r²SCAN+rVV10", "program": "dft", "known_error": "In our tests on 74 crystals, 83 quadrupole couplings of various elements lay typically 10% from the measured ones, and within 25% four times in five, though small ones can be far off."}, "notes": ["The gradients are for atoms at rest. Vzz is the tensor's principal value of largest size. A coupling is the size of eQVzz/h, for the isotope's tabulated quadrupole moment Q (Stone, IAEA, INDC(NDS)-0833, 2021, and for Bi arXiv:2503.19488). A site's number counts its element's sites in the structure's order. The gradients are calculated with harder PAW data than usual, which can change the gradients at elements other than Bi by about a tenth.", "Spin–orbit coupling is left out, which can move the gradients at and beside Bi. In our tests it moved some heavy elements' by next to nothing, and Bi's in Bi₂Se₃ by over half."], "caution": "Some of these results are doubtful; see the notes after them.", "values": {"sites": {"Y1": {"Vzz_1e21_V_per_m2": 6.4, "asymmetry": 0.01}, "Y2": {"Vzz_1e21_V_per_m2": -2.53, "asymmetry": 0.16}, "Bi": {"Vzz_1e21_V_per_m2": -1.55, "asymmetry": 0.1, "Vzz_axis": "along a", "isotope": "209Bi", "quadrupole_coupling_size_MHz": 15.8, "highest_NQR_line_MHz": 2.63}, "Se": {"Vzz_1e21_V_per_m2": -2.72, "asymmetry": 0.08}}}, "structure": {"cell": {"a": 4.322, "b": 6.14, "c": 12.958}, "sites": [["Y", "2a", 0, 0, 0], ["Y", "4i", 0, 0, 0.3431], ["Bi", "4j", 0.5, 0, 0.17], ["Se", "2d", 0.5, 0, 0.5]], "relaxed_in": "r²SCAN+rVV10", "starting_structure": "a guess, made by putting other elements into a known structure and scaling its cell"}, "ground_state": {"method": "r²SCAN+rVV10", "program": "dft", "energy_above_hull_meV_per_atom": 19, "magnetic_order": "none"}, "notes_on_the_results": {"notes": ["At Bi, a coarser mesh of k-points changes the gradient by 16%.", "By Löwdin's projections, Bi's p orbital along the axis of Vzz holds 1.33 electrons, and the two across it 1.33 each on average. These counts move charge from anions to cations, so they compare only between sites with like neighbours, and to about 0.03 electron. In our tests an imbalance of under 0.2 electron followed the gradient poorly.", "At Y1, Y2 and Se, a coarser mesh of k-points may change the gradient by up to a quarter, or by 0.04 × 10²¹ V/m² where it is small."]}, "run_times": {"this_property": ["r²SCAN+rVV10 single point with electric field gradients, 2 runs (6 atoms, 800 eV cutoff): 17 s (1,125 k-points) and 55 s (2,560 k-points) on 16 vCPUs.", "r²SCAN+rVV10 single point (6 atoms, 540 k-points): 32 s on 4 vCPUs (Intel Xeon).", "Together these used 21 vCPU-minutes."]}}